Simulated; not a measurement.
{"formula": "BaCa5Te6", "space_group": "C2/m", "property": "band gap under pressure", "method": {"name": "r²SCAN+rVV10, from cells of slightly less and more volume with the shape and atoms relaxed, at 0 K", "program": "dft", "known_error": "In our tests of r²SCAN on nine mostly stiff crystals without moments, the gap's dE/d ln V was on average 1.0 eV from the measured one and its dE/dP 7 meV per GPa, though a soft crystal's error per GPa can be many times that."}, "notes": ["The slopes leave out spin–orbit coupling, which can change them.", "The remaining notes are on the crystal's structure and ground state.", "The gap in r²SCAN+rVV10 is typically 20 to 30% too narrow, by our tests.", "With spin–orbit coupling a gap in r²SCAN+rVV10 is usually too narrow, so it needn't be nearer the real one than the gap without."], "structure": {"cell": {"a": 7.926, "b": 13.724, "c": 7.918, "beta": 109.57}, "sites": [["Ba", "2a", 0, 0, 0], ["Ca", "2d", 0, 0.5, 0.5], ["Ca", "4g", 0, 0.3323, 0], ["Ca", "4h", 0, 0.1632, 0.5], ["Te", "4i", 0.2622, 0, 0.7416], ["Te", "8j", 0.2391, 0.3257, 0.7414]], "relaxed_in": "r²SCAN+rVV10", "starting_structure": "a calculated one from the Alexandria database"}, "values": {"gap_slope_with_pressure_meV_per_GPa": -69.4, "gap_slope_with_log_volume_eV": 2.74, "least_direct_gap_slope_with_log_volume_eV": 1.92, "hydrostatic_bulk_modulus_GPa": 39.6}, "ground_state": {"method": "r²SCAN+rVV10", "program": "dft", "energy_above_hull_meV_per_atom": 25, "band_gap_eV": 1.86, "band_gap_with_spin_orbit_eV": 1.6, "magnetic_order": "none"}, "notes_on_the_results": {"notes": ["With 2% less and more volume (steps of 0.02 in ln V), and the shape and atoms relaxed, the pressure changes by +0.82 and −0.76 GPa, which is a bulk modulus of 39.6 GPa. Each 1% of volume changes a by 0.33%, b by 0.34% and c by 0.33%, and the angles too.", "The r²SCAN+rVV10 gap changes by −56 meV when squeezed and by +53 meV when stretched, so dE/d ln V is 2.74 eV and dE/dP is −69.4 meV per GPa.", "The least direct gap changes by −40 meV when squeezed and by +37 meV when stretched, so its dE/d ln V is 1.92 eV and its dE/dP is −48.4 meV per GPa."]}, "run_times": {"this_property": ["r²SCAN+rVV10 relaxation in a fixed cell, 7 runs (12 atoms, 96 k-points): from 13 s (1 step) to 20 s (3 steps) on 16 vCPUs (AMD EPYC), summing to 2.0 min.", "r²SCAN+rVV10 single point with band energies, 3 runs (12 atoms, 3×3×3 k-mesh, bands at 48 k-points): 10 to 13 s each on 16 vCPUs (AMD EPYC), summing to 35 s.", "Together these used 42 vCPU-minutes."]}}